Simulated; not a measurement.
{"formula": "GdY15O24", "space_group": "C2", "property": "Mössbauer parameters", "of": {"nucleus": "155Gd"}, "method": {"name": "r²SCAN", "program": "dft", "known_error": "In our tests its isomer shifts missed 17 measured ones by 0.02 mm/s on average, of a range of 0.7."}, "notes": ["The parameters are for atoms at rest. Velocities are for the γ ray of 86.5 keV. The coupling is eQVzz, for the ground level's tabulated quadrupole moment Q of +1270 mb (Stone, IAEA, INDC(NDS)-0833, 2021).", "The isomer shift is against a source in SmPd₃, from the density at the nucleus by a straight line that is fitted to the measured shifts of 17 sites. Thirteen of those sites are in closely related silicides, and none is in an oxide. In our tests on three metals, Vzz was 0.4 to 1.6 times the measured one.", "Spin–orbit coupling is left out, which can move the gradients at and beside Gd. In our tests it moved some heavy elements' by next to nothing, and Bi's in Bi₂Se₃ by over half.", "The gradients are those of the magnetic state, whose order, uneven filling of the orbitals or slight distortion can give a site a gradient or an asymmetry that the structure's symmetry forbids.", "The remaining notes are on the crystal's structure and ground state.", "The gap in r²SCAN is typically 20 to 30% too narrow, by our tests.", "r²SCAN can choose the wrong magnetic order, or give one to a crystal that really has none."], "caution": "The crystal's structure or ground state is in some doubt; see the notes after the results.", "structure": {"cell": {"a": 15.011, "b": 10.625, "c": 10.62, "beta": 134.96}, "sites": [["Gd", "2a", 0, -0.0004, 0], ["Y", "2a", 0, 0.5005, 0], ["Y", "2b", 0, 0.4352, 0.5], ["Y", "2b", 0, 0.9353, 0.5], ["Y", "4c", 0.0329, 0.2183, 0.7827], ["Y", "4c", 0.0325, 0.7172, 0.283], ["Y", "4c", 0.2494, 0.2171, 0.7489], ["Y", "4c", 0.2494, 0.4675, 0.5315], ["Y", "4c", 0.2498, 0.4679, 0.0327], ["Y", "4c", 0.2496, 0.7183, 0.7494], ["O", "4c", 0.1091, 0.0878, 0.7074], ["O", "4c", 0.1093, 0.3479, 0.0111], ["O", "4c", 0.1092, 0.5879, 0.5111], ["O", "4c", 0.1108, 0.8459, 0.2106], ["O", "4c", 0.1194, 0.3164, 0.4789], ["O", "4c", 0.1202, 0.6197, 0.9797], ["O", "4c", 0.12, 0.8165, 0.7607], ["O", "4c", 0.1213, 0.1201, 0.264], ["O", "4c", 0.1521, 0.3586, 0.7819], ["O", "4c", 0.1514, 0.5764, 0.2813], ["O", "4c", 0.1515, 0.8585, 0.5218], ["O", "4c", 0.1532, 0.0789, 0.0223]], "relaxed_in": "r²SCAN", "starting_structure": "a guess, made by putting other elements into another crystal's structure, and relaxing or resizing it with learned potentials"}, "values": {"sites": {"Gd": {"isomer_shift_mm_per_s": 0.48, "quadrupole_coupling_mm_per_s": -6.25, "Vzz_1e21_V_per_m2": -14.2, "asymmetry": 0.48, "Vzz_axis": "at 46° to its shortest bond (to O)"}}}, "ground_state": {"method": "r²SCAN", "program": "dft", "energy_above_hull_meV_per_atom": 0, "magnetic_order": "ferromagnetic", "kind_of_order_is_decided_in_this_method": false}, "notes_on_the_results": {"notes": ["No hyperfine field is given, since in our tests at Eu and Gd its contact part was 3 to 8 times the whole measured field.", "The remaining notes are on the crystal's structure and ground state.", "The magnetic order is undecided, since the lowest states are too close to rank with confidence. The spins lie 9.2 Å or more apart and hardly couple, so they would be paramagnetic at all but the lowest temperatures."]}, "run_times": {"this_property": ["r²SCAN single point with electric field gradients (40 atoms, 72 k-points, spin-polarised): 2.1 min on 16 vCPUs (AMD EPYC)."]}}